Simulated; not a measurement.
{"material": "amorphous SiO₂/largely crystalline HfO₂ with an oxide layer of 75% Sr and 25% Y", "family": "dipole layers between amorphous silica and largely crystalline hafnia", "design": {"dopant": "Y", "codopant": "Sr", "share": 75}, "added_cations_1e14_per_cm2": {"Sr": 5.44, "Y": 1.81}, "method": "Learned potentials made this structure. NEP89 quenched the two films, and PET-MAD relaxed them, and then, with every mass set to 25 u, melted the middle of the stack at 5000 K, held it at 3200 K for 4.5 ps, cooled it to 1400 K in 9 ps and then to 100 K, and relaxed it. r²SCAN at 500 eV (PAW, Γ point, dipole correction) then relaxed it for up to 12 steps, towards 0.12 eV/Å. Atoms tagged 0 stayed where the potentials put them, and those tagged 2 moved as one body. The undoped stacks' and crystalline oxides' values were calculated beforehand in the DFT code, with the same PAW files. A threshold shift is the vacuum step of a blank, which is the same stack with a layer of HfO₂, less this stack's.", "check_against_measurements": "This method missed its check: for six elements, differences between mean shifts were 0.32 V off, where 0.25 was allowed and predicting no change gives 0.44. That supports a large change's direction, and not its size. The other quantities are unchecked. Measured with Sr alone, in other stacks: the most negative of five caps of unknown dose (Kirsch et al., Applied Physics Letters, 2008), whose shifts were 0.25 to 0.6 V in size (Sivasubramani et al., VLSI Symposium 2007). Measured with Y alone, in other stacks: −0.14 V for 0.1 nm of its oxide, and −0.22 V for 0.7 nm (Zheng et al., IEEE Transactions on Electron Devices, 2022).", "limits": "There is no silicon channel, gate metal or fixed charge, and the layer was put at the interface by hand. The potentials have no explicit long-range electrostatics. PET-MAD's energies favour large dipoles more than r²SCAN's do, so it probably exaggerates differences between layers. The slab's free faces can set its gap. The melt's height is fixed by an assumed volume for each oxide, which the added thickness mostly repeats.", "note": "This is one small glass. Its step scatters from glass to glass by 0.6 to 1.2 V, depending on the layer, so only the mean of many is a prediction. A state's shares are as the DFT code divides it among the atoms, and another division would give other shares.", "zero_of_the_shifts": "The blank only adds HfO₂ to HfO₂, which should shift nothing, yet its vacuum step lies 0.26 ± 0.05 V from that of the stack with no layer, for an unknown cause. So the zero of these shifts is unsure by about that much, and those from the blank were mostly more negative than the measured ones.", "threshold_shift_of_all_cells_V": {"mean": -1.021, "standard_error": 0.069, "cells": 126, "mean_from_the_stack_with_no_layer": -0.76}, "r2SCAN": {"vacuum_step_hafnia_less_silica_eV": -0.735, "slab_gap_eV": 4.049, "highest_filled_state_shares": {"O": 0.94, "Si": 0.0, "Hf": 0.06, "Sr": 0.01, "Y": 0.0}, "lowest_empty_state_shares": {"O": 0.42, "Si": 0.0, "Hf": 0.58, "Sr": 0.0, "Y": 0.0}, "threshold_shift_V": -1.095, "largest_force_left_eV_per_angstrom": 0.102, "dopants": {"Sr": {"effective_coordination_number": 5.8, "oxygen_bond_angstrom": 2.534, "share_of_its_oxygens_on_Si": 0.41, "share_of_its_oxygens_on_Hf": 0.67}, "Y": {"effective_coordination_number": 5.02, "oxygen_bond_angstrom": 2.275, "share_of_its_oxygens_on_Si": 0.6, "share_of_its_oxygens_on_Hf": 0.4}}, "Si_O_Si_bridges": 42, "oxygens_on_one_Si": 12, "O_O_bonds": 0}, "structure_from_the_learned_potentials": {"cell_angstrom": [10.5, 10.5, 29.0], "elements": "O O Si O O Si O O O O Si Si O Si O O Si Si Si O Si O O O Si Si O O O O Si Si O O O O Si O O O O O Si O Si Si O Si O O O O Si O O O O O O O O Si O Si Si Si O O Si O O O O O Hf O O O O O O Hf Hf Hf Hf O Hf Hf O O O O O O O Hf O Hf O O O O O O Hf O Hf Hf O O Hf O Hf O O O O O Hf Hf Hf O O Hf O O O Hf O O O Hf Hf O O Hf O O O O Hf Hf O O O Sr O O Y O O Y O Sr O O O Sr Sr Sr Sr", "tags": "10011100110111100111001010010100011010000001010000110001011001111111010121122121211112211111222221211221122211222122111111112222111221221211222211111111111111111", "positions_angstrom": [[9.148, 6.023, 10.403], [4.109, 6.675, 7.337], [1.584, 4.051, 7.86], [0.248, 8.23, 10.192], [6.856, 4.623, 11.1], [3.746, 7.259, 11.406], [2.352, 7.379, 5.584], [8.678, 5.124, 7.477], [2.972, 1.962, 9.993], [8.787, 3.567, 9.606], [1.629, 8.667, 6.304], [8.528, 4.581, 10.863], [0.187, 6.771, 12.468], [1.706, 8.531, 9.524], [6.384, 9.719, 12.019], [1.655, 8.47, 7.93], [7.398, 9.168, 8.393], [5.66, 7.23, 15.883], [7.892, 9.591, 11.437], [0.835, 3.182, 15.11], [3.836, 0.393, 6.162], [2.869, 3.189, 7.392], [4.523, 7.092, 14.736], [0.127, 3.354, 7.696], [3.85, 5.771, 14.017], [7.943, 5.652, 6.113], [7.91, 9.407, 5.293], [1.828, 4.266, 9.468], [6.96, 10.434, 7.473], [2.714, 7.425, 10.164], [5.672, 6.67, 7.757], [6.789, 10.482, 5.852], [5.194, 10.15, 5.612], [2.252, 10.058, 9.761], [4.012, 8.725, 11.988], [5.534, 3.272, 6.518], [9.871, 7.258, 11.182], [0.074, 8.82, 5.816], [6.182, 8.06, 8.452], [6.534, 6.389, 6.425], [7.602, 4.289, 5.241], [2.514, 9.981, 5.91], [3.943, 3.288, 6.163], [4.789, 0.02, 10.112], [9.007, 8.393, 6.019], [4.822, 10.112, 11.686], [3.984, 0.674, 7.767], [2.973, 6.073, 6.331], [8.116, 2.613, 7.144], [3.692, 1.853, 5.408], [9.602, 1.304, 14.499], [5.137, 6.609, 10.886], [9.042, 3.619, 7.992], [3.614, 4.779, 5.508], [7.008, 1.477, 5.208], [2.028, 3.47, 12.01], [8.846, 6.849, 5.466], [3.199, 6.295, 12.586], [9.008, 4.182, 12.355], [8.65, 8.45, 7.617], [5.913, 5.393, 8.725], [3.482, 0.582, 9.328], [8.801, 0.194, 12.23], [8.299, 0.705, 13.747], [2.761, 3.486, 10.564], [5.515, 5.15, 10.291], [8.623, 8.172, 11.8], [4.278, 4.146, 10.535], [7.038, 2.917, 5.978], [7.857, 9.71, 9.833], [1.665, 5.462, 7.082], [4.162, 0.689, 12.646], [0.529, 6.033, 23.786], [2.544, 5.319, 14.86], [2.695, 4.125, 19.704], [8.169, 7.774, 21.777], [5.449, 0.779, 21.972], [7.484, 5.572, 18.275], [8.214, 2.522, 23.732], [4.13, 9.478, 20.061], [0.524, 2.533, 23.791], [5.195, 8.832, 18.376], [2.15, 7.994, 19.677], [8.59, 5.653, 16.491], [5.479, 5.21, 18.664], [0.522, 9.536, 23.792], [6.922, 4.274, 23.359], [8.885, 7.74, 19.356], [3.419, 0.811, 17.723], [6.624, 3.468, 19.148], [6.895, 8.176, 19.035], [5.536, 2.339, 16.097], [8.169, 4.272, 21.774], [8.214, 9.519, 23.737], [5.449, 4.279, 21.969], [1.671, 7.784, 23.363], [0.199, 0.781, 21.975], [3.221, 0.891, 19.648], [2.919, 7.79, 21.776], [1.64, 2.363, 19.498], [0.264, 0.868, 17.389], [8.169, 0.771, 21.779], [5.449, 7.782, 21.971], [9.468, 2.492, 20.096], [6.338, 1.984, 17.793], [0.197, 7.784, 21.976], [4.334, 2.529, 22.258], [6.92, 7.774, 23.362], [8.199, 1.671, 17.303], [10.116, 5.966, 15.21], [1.669, 0.784, 23.366], [8.219, 6.018, 23.732], [9.585, 2.528, 22.26], [6.04, 0.112, 18.22], [5.773, 2.527, 23.786], [2.965, 9.535, 23.736], [3.876, 4.158, 18.042], [9.638, 4.159, 17.673], [8.562, 4.2, 19.467], [1.903, 10.166, 16.752], [9.732, 2.583, 16.129], [4.946, 4.602, 13.89], [0.395, 7.918, 18.946], [10.49, 0.863, 19.417], [2.92, 4.282, 21.773], [2.97, 6.034, 23.727], [2.967, 2.537, 23.735], [9.587, 6.028, 22.26], [1.978, 5.941, 19.344], [5.791, 8.806, 16.285], [4.475, 5.888, 20.143], [9.583, 9.531, 22.263], [6.918, 0.774, 23.363], [9.341, 9.739, 19.908], [5.776, 6.027, 23.783], [4.337, 6.03, 22.254], [9.362, 5.934, 20.15], [0.199, 4.278, 21.975], [8.313, 3.855, 15.386], [1.573, 10.144, 19.661], [1.674, 4.281, 23.361], [4.332, 9.531, 22.262], [5.772, 9.527, 23.79], [2.92, 0.788, 21.78], [4.17, 2.592, 20.174], [8.158, 9.763, 16.98], [7.823, 9.909, 14.594], [0.896, 8.809, 15.782], [7.0, 3.863, 13.654], [5.093, 6.693, 17.337], [9.016, 7.489, 17.304], [0.692, 4.834, 13.556], [7.08, 1.748, 13.567], [9.644, 8.138, 14.287], [2.65, 0.594, 15.211], [2.984, 8.48, 17.867], [7.015, 6.46, 15.419], [5.267, 0.268, 14.766], [3.212, 2.994, 15.993], [1.383, 6.67, 16.826], [1.75, 1.227, 13.102]]}, "structure_after_r2SCAN": {"cell_angstrom": [10.5, 10.5, 29.0], "elements": "O O Si O O Si O O O O Si Si O Si O O Si Si Si O Si O O O Si Si O O O O Si Si O O O O Si O O O O O Si O Si Si O Si O O O O Si O O O O O O O O Si O Si Si Si O O Si O O O O O Hf O O O O O O Hf Hf Hf Hf O Hf Hf O O O O O O O Hf O Hf O O O O O O Hf O Hf Hf O O Hf O Hf O O O O O Hf Hf Hf O O Hf O O O Hf O O O Hf Hf O O Hf O O O O Hf Hf O O O Sr O O Y O O Y O Sr O O O Sr Sr Sr Sr", "tags": "10011100110111100111001010010100011010000001010000110001011001111111010121122121211112211111222221211221122211222122111111112222111221221211222211111111111111111", "positions_angstrom": [[9.196, 6.077, 10.305], [4.109, 6.675, 7.337], [1.584, 4.051, 7.86], [0.25, 8.339, 10.128], [6.937, 4.706, 11.088], [3.816, 7.354, 11.348], [2.352, 7.379, 5.584], [8.678, 5.124, 7.477], [3.069, 1.99, 9.983], [8.804, 3.581, 9.598], [1.629, 8.667, 6.304], [8.597, 4.64, 10.832], [0.359, 6.842, 12.29], [1.73, 8.592, 9.512], [6.52, 9.78, 12.027], [1.655, 8.47, 7.93], [7.398, 9.168, 8.393], [6.106, 7.362, 15.569], [8.012, 9.614, 11.405], [1.265, 3.302, 14.872], [3.836, 0.393, 6.162], [2.869, 3.189, 7.392], [4.924, 7.194, 14.468], [0.127, 3.354, 7.696], [4.108, 5.895, 13.888], [7.943, 5.652, 6.113], [7.91, 9.407, 5.293], [1.87, 4.275, 9.453], [6.96, 10.434, 7.473], [2.736, 7.487, 10.151], [5.672, 6.67, 7.757], [6.789, 10.482, 5.852], [5.194, 10.15, 5.612], [2.308, 10.098, 9.755], [4.104, 8.813, 11.934], [5.534, 3.272, 6.518], [9.924, 7.3, 11.089], [0.074, 8.82, 5.816], [6.182, 8.06, 8.452], [6.534, 6.389, 6.425], [7.602, 4.289, 5.241], [2.514, 9.981, 5.91], [3.943, 3.288, 6.163], [4.887, 0.029, 10.058], [9.007, 8.393, 6.019], [4.964, 10.171, 11.643], [3.984, 0.674, 7.767], [2.973, 6.073, 6.331], [8.116, 2.613, 7.144], [3.692, 1.853, 5.408], [10.01, 1.47, 14.21], [5.196, 6.678, 10.843], [9.042, 3.619, 7.992], [3.614, 4.779, 5.508], [7.008, 1.477, 5.208], [2.17, 3.54, 11.964], [8.846, 6.849, 5.466], [3.28, 6.383, 12.534], [9.155, 4.286, 12.291], [8.65, 8.45, 7.617], [5.913, 5.393, 8.725], [3.551, 0.597, 9.333], [9.035, 0.219, 12.033], [8.675, 0.831, 13.547], [2.862, 3.522, 10.514], [5.587, 5.199, 10.303], [8.695, 8.179, 11.781], [4.353, 4.193, 10.508], [7.038, 2.917, 5.978], [7.889, 9.71, 9.808], [1.665, 5.462, 7.082], [4.377, 0.798, 12.575], [1.189, 6.207, 23.446], [2.87, 5.483, 14.826], [3.361, 4.284, 19.37], [8.83, 7.948, 21.437], [6.109, 0.952, 21.632], [8.121, 5.936, 18.144], [8.874, 2.696, 23.392], [4.746, 9.668, 19.731], [1.184, 2.707, 23.451], [5.757, 9.054, 18.014], [2.755, 8.127, 19.357], [9.072, 5.834, 16.237], [6.112, 5.446, 18.367], [1.182, 9.709, 23.452], [7.582, 4.447, 23.019], [9.44, 7.866, 19.021], [4.084, 1.023, 17.394], [7.259, 3.716, 18.775], [7.481, 8.485, 18.679], [6.113, 2.727, 15.671], [8.83, 4.445, 21.434], [8.874, 9.693, 23.398], [6.109, 4.452, 21.629], [2.332, 7.958, 23.023], [0.859, 0.955, 21.635], [3.843, 1.07, 19.318], [3.579, 7.964, 21.436], [2.288, 2.555, 19.18], [0.693, 1.07, 17.13], [8.829, 0.944, 21.439], [6.109, 7.956, 21.631], [10.117, 2.7, 19.782], [6.701, 2.266, 17.453], [0.857, 7.957, 21.636], [4.994, 2.703, 21.918], [7.58, 7.948, 23.022], [8.575, 1.94, 17.008], [10.566, 6.176, 14.992], [2.33, 0.957, 23.026], [8.879, 6.192, 23.392], [10.245, 2.702, 21.921], [6.558, 0.342, 17.753], [6.433, 2.701, 23.446], [3.625, 9.709, 23.397], [4.605, 4.255, 17.74], [10.167, 4.361, 17.376], [9.169, 4.383, 19.194], [2.394, 10.36, 16.581], [10.171, 2.749, 15.895], [5.115, 4.668, 13.705], [0.979, 8.055, 18.697], [11.072, 1.031, 19.157], [3.58, 4.455, 21.433], [3.63, 6.207, 23.387], [3.627, 2.71, 23.395], [10.247, 6.201, 21.92], [2.633, 6.083, 18.964], [6.265, 8.935, 15.923], [5.082, 6.081, 19.826], [10.243, 9.704, 21.924], [7.578, 0.947, 23.024], [9.949, 9.901, 19.572], [6.436, 6.201, 23.443], [4.997, 6.204, 21.915], [10.034, 6.098, 19.837], [0.859, 4.452, 21.635], [8.8, 4.052, 15.173], [2.19, 10.332, 19.177], [2.334, 4.455, 23.021], [4.992, 9.705, 21.922], [6.432, 9.7, 23.45], [3.58, 0.961, 21.44], [4.855, 2.738, 19.824], [8.711, 10.041, 16.823], [8.28, 10.057, 14.454], [1.41, 9.068, 15.53], [7.196, 3.914, 13.721], [5.616, 6.872, 17.059], [9.576, 7.716, 16.961], [0.995, 4.971, 13.368], [7.434, 1.833, 13.375], [10.096, 8.352, 14.121], [3.067, 0.843, 15.064], [3.553, 8.651, 17.555], [7.421, 6.5, 15.149], [5.668, 0.442, 14.599], [3.67, 3.23, 15.67], [1.813, 6.88, 16.578], [1.942, 1.342, 13.069]]}, "run_times": ["melt and quench of 2 cells with the learned potential PET-MAD, 64 runs (161 atoms): 2,506 to 7,075 s each on 4 vCPUs (AMD EPYC, Intel Xeon).", "r²SCAN relaxation, 128 runs (161 atoms): 135 to 1,122 s each on 16 vCPUs (AMD EPYC, Intel Xeon).", "HSE06 single point, 4 runs (161 atoms): 545 to 1,214 s each on 16 vCPUs (AMD EPYC, Intel Xeon)."]}